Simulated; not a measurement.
{"formula": "Ba2Pt6GeSb", "space_group": "R-3m", "property": "orbital make-up of the electronic states", "method": {"name": "r²SCAN, with Löwdin's projections of the states", "program": "our DFT code", "known_error": "In our tests on 61 crystals, our DFT code and VASP agreed within 0.05 eV on a centre and 1 point on a share nine times in ten, but another choice of orbitals often changes a share by 10 to 60% of itself, and typically moves a centre by 0.1 eV, or by 0.3 for an early metal's d and 0.7 for a metal's p."}, "notes": ["Our DFT code projects the states on free atoms' orbitals, made orthogonal by Löwdin's method, and our own script averages over energy, so counts and shares are approximate.", "A shell's centre is the mean energy of the middle 80% of its filled states, over all its element's atoms, and its marks are the means around their 10% and 90% points. Its count includes its share of the bonds, so a formally empty shell has one too.", "Energies are from the Fermi level, and states are counted down to −12 eV, or −17 for Ba 5p, Ge 4s, Ge 4p, Sb 5s and Sb 5p. A shell may have gaps between its marks, so its centre is a mean and needn't be a level. Weight in a distant band can pull a mark far out, and the centre too.", "Densities of states are of both spins, and are converged to about 5%, except beside narrow peaks and in dips. Those at the Fermi level are averaged over about 0.1 eV, so beside a steep edge they take in its tail.", "The rest of the states lies in shells that aren't named, such as most elements' outer s, or in no orbital, as between the atoms. Most metals' empty p shells aren't projected on, so their neighbours' counts and shares take in part of that weight.", "The empty d shell of Ba is projected on for the shares, and not for the counts.", "The d shell of Ba is wide enough to take in part of the neighbours' states, so its weight at the Fermi level can be too high.", "These states are calculated without spin–orbit coupling, which would split Ba 5p, Pt 5d and Sb 5p."], "values": {"filled_shells": {"Ba 5p": {"electrons_per_atom": 6.0, "centre_eV": -13.63, "lower_mark_eV": -13.8, "upper_mark_eV": -13.2}, "Pt 5d": {"electrons_per_atom": 9.2, "centre_eV": -3.1, "lower_mark_eV": -5.1, "upper_mark_eV": -1.5}, "Ge 4s": {"electrons_per_atom": 1.4, "centre_eV": -10.01, "lower_mark_eV": -10.8, "upper_mark_eV": -5.0}, "Ge 4p": {"electrons_per_atom": 2.9, "centre_eV": -4.29, "lower_mark_eV": -7.2, "upper_mark_eV": -1.2}, "Sb 5s": {"electrons_per_atom": 1.5, "centre_eV": -11.05, "lower_mark_eV": -11.9, "upper_mark_eV": -6.3}, "Sb 5p": {"electrons_per_atom": 3.7, "centre_eV": -4.47, "lower_mark_eV": -7.0, "upper_mark_eV": -1.0}}, "states_at_the_fermi_level_per_eV_per_atom": 0.39, "mean_states_per_eV_per_atom_in_ranges_from_the_fermi_level": {"−1.5 to 0 eV": 0.45, "−0.3 to 0 eV": 0.28, "0 to 0.3 eV": 0.41, "0 to 1.5 eV": 0.42}, "shares_at_the_fermi_level_percent": {"Pt 5d": 42, "Ba 5d": 14, "Ge 4p": 11, "Sb 5p": 4, "Sb 5s": 2, "Ge 4s": 2, "the rest": 26}, "states_at_the_fermi_level_per_eV_per_atom_of_its_element": {"Ba 5d": 0.27, "Pt 5d": 0.27, "Ge 4s": 0.07, "Ge 4p": 0.42, "Sb 5s": 0.078, "Sb 5p": 0.16}}, "structure": {"cell": {"a": 6.918, "c": 16.768}, "sites": [["Ba", "6c", 0, 0, 0.2845], ["Pt", "18h", 0.1312, 0.8688, 0.1152], ["Ge", "3a", 0, 0, 0], ["Sb", "3b", 0, 0, 0.5]], "relaxed_in": "r²SCAN", "starting_structure": "a calculated one from the Alexandria database"}, "ground_state": {"method": "r²SCAN", "program": "our DFT code", "energy_above_hull_meV_per_atom": 86, "magnetic_order": "none"}, "notes_on_the_results": {"notes": ["Within 1.5 eV of the Fermi level the density of states, per eV and atom and averaged over about 0.1 eV, is highest (1.23) at the lower end of that range. Within 1.5 eV of the Fermi level it is lowest (0.24) at −0.25 eV."]}, "run_times": {"this_property": ["Our DFT code, r²SCAN single point with density of states, 2 runs (10 atoms, 7×7×7 k-mesh, 12×12×12 k-mesh for the density of states): 37 to 65 s each on 16 vCPUs (Intel Xeon).", "Of these, the runs added for the analysis of the shells (methods run: r²SCAN) used 9.9 vCPU-minutes.", "Of these, the runs added for the analysis of the Fermi level (methods run: r²SCAN) used 17 vCPU-minutes.", "A calculation may also rest on runs that weren't added for it."]}}